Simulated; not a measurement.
{"formula": "La4FeGa3O12", "space_group": "P-1", "property": "lattice thermal conductivity", "of": {"temperature_K": 300}, "method": {"name": "the phonons' Boltzmann equation with three-phonon, four-phonon and isotope scattering but none by spins, and wave-like tunnelling between branches, on forces from r²SCAN+U", "program": "The DFT code, phono3py 4.13 and FourPhonon 1.3, with our own scripts for the force constants", "known_error": "In our test of r²SCAN near 300 K on 44 crystals that are bonded in three dimensions, it lay typically 13% above single crystals' measured values and 50% above polycrystals', and one in ten was off by a factor of 2. None of those was a metal or a magnet, or held hydrogen."}, "notes": ["The crystal is taken as perfectly ordered, and any mixing of its elements on one kind of site, as in a solid solution, would usually lower the conductivity, and greatly if their masses differ widely.", "The conductivity is a mean over directions, for the perfect lattice as it is at 0 K, whether or not that survives to this temperature.", "The force constants were fitted to the forces in 70 randomly displaced supercells, with Born charges found by perturbation theory with PBEsol+U, on the crystal as relaxed in that, with a U of 3.5 eV on Fe.", "The forces are those of the antiferromagnetic state that was calculated, at 0 K. Heat that the spins carry is left out, and so is their scattering of phonons. That scattering would lower the lattice's part, above all where the spins are disordered. In our test at 300 K, MnF₂, MnO and MnTe, and NiO and Fe₂O₃ with a U, came out at 0.7 to 1.4 times their measured conductivities, but Cr₂O₃ at 3.4 times.", "The strongest bonds set the cubic forces' share, which says little of a loosely held atom.", "The carriers' medians are weighted by the heat that each mode carries, and that of the free path needn't be the product of the other two. These medians follow whichever modes still carry the heat, so more scattering can raise them.", "Branches are counted from the lowest at each wavevector.", "The phonons' mesh has 405 wavevectors, and a listed mode's share of the heat is that of all its equivalent wavevectors together. The modes nearest Γ also stand for the longer waves that the mesh misses, so their shares, and those of the lowest frequencies, depend on the mesh.", "Tunnelling between branches is in the conductivity, and is left out of the shares of the heat and of the medians.", "An element's sites are numbered in the order in which the structure lists them.", "The heat capacity and the diffusivity too are the vibrations' alone.", "Wavevectors q are in the reciprocal axes of the conventional cell.", "The remaining notes are on the crystal's structure and ground state.", "In our tests on oxides, the gap in r²SCAN with a U missed measured ones by 0.5 eV on average, and was about as often too wide as too narrow.", "r²SCAN+U can choose the wrong magnetic order, or give one to a crystal that really has none."], "structure": {"cell": {"a": 5.534, "b": 5.525, "c": 7.81, "alpha": 90.03, "beta": 89.97, "gamma": 89.99}, "sites": [["La", "2i", 0.0063, 0.476, 0.2511], ["La", "2i", 0.4947, 0.9754, 0.2509], ["Fe", "1a", 0, 0, 0], ["Ga", "1b", 0, 0, 0.5], ["Ga", "1e", 0.5, 0.5, 0], ["Ga", "1h", 0.5, 0.5, 0.5], ["O", "2i", 0.0706, 0.9893, 0.747], ["O", "2i", 0.223, 0.7174, 0.038], ["O", "2i", 0.2258, 0.7247, 0.4613], ["O", "2i", 0.2749, 0.225, 0.4615], ["O", "2i", 0.2826, 0.2217, 0.0378], ["O", "2i", 0.4276, 0.4893, 0.749]], "relaxed_in": "r²SCAN+U (U = 2.5 eV on Fe)", "starting_structure": "a calculated one from the Materials Project"}, "values": {"conductivity_W_per_m_K": 4.4, "conductivity_by_axis_W_per_m_K": {"a": 4.9, "b": 4.4, "c": 4.0}, "isotopically_pure_conductivity_W_per_m_K": 4.4, "conductivity_in_100_nm_grains_W_per_m_K": 3.1, "conductivity_by_axis_within_one_100_nm_grain_W_per_m_K": {"a": 3.3, "b": 3.1, "c": 2.9}, "frequency_below_which_heat_is_carried_in_100_nm_grains_cm-1": {"50%": 71, "90%": 338}, "percent_of_heat_by_the_lowest_three_branches_in_100_nm_grains": 56, "lattice_thermal_diffusivity_mm2_per_s": 1.6, "isochoric_heat_capacity_MJ_per_m3_K": 2.82, "heat_carriers": {"median_free_path_nm": 38, "median_speed_km_per_s": 3.0, "median_lifetime_ps": 12, "percent_of_heat_capacity_that_carries_half_the_heat": 0.44}, "frequency_below_which_heat_is_carried_cm-1": {"50%": 55, "90%": 258}, "percent_of_heat_by_frequency_cm-1": {"0 to 50": 43, "50 to 100": 31, "100 to 150": 5, "150 to 200": 5, "200 to 250": 5, "250 to 300": 3, "300 to 350": 2, "350 to 400": 2, "over 400": 4}, "percent_of_heat_by_branch": {"1": 21, "2": 33, "3": 16, "4": 2, "5": 2, "6": 2, "7 to 60": 24}, "modes_that_carry_the_most_heat": [{"branch": 3, "at": "q = (1/9, 0, 0)", "equivalent_wavevectors": 2, "frequency_cm-1": 45, "speed_km_per_s": 6.4, "lifetime_ps": 36, "percent_of_heat": 5.4}, {"branch": 2, "at": "q = (0, 1/9, 0)", "equivalent_wavevectors": 2, "frequency_cm-1": 25, "speed_km_per_s": 3.6, "lifetime_ps": 71, "percent_of_heat": 3.5}, {"branch": 2, "at": "q = (1/9, 0, 0)", "equivalent_wavevectors": 2, "frequency_cm-1": 25, "speed_km_per_s": 3.6, "lifetime_ps": 70, "percent_of_heat": 3.4}, {"branch": 2, "at": "q = (0, 0, 1/5)", "equivalent_wavevectors": 2, "frequency_cm-1": 32, "speed_km_per_s": 3.6, "lifetime_ps": 49, "percent_of_heat": 3.2}, {"branch": 3, "at": "q = (0, 1/9, 0)", "equivalent_wavevectors": 2, "frequency_cm-1": 40, "speed_km_per_s": 5.5, "lifetime_ps": 20, "percent_of_heat": 2.2}, {"branch": 3, "at": "q = (0, 0, 1/5)", "equivalent_wavevectors": 2, "frequency_cm-1": 52, "speed_km_per_s": 5.5, "lifetime_ps": 12, "percent_of_heat": 1.9}, {"branch": 2, "at": "q = (1/9, −1/9, 0)", "equivalent_wavevectors": 2, "frequency_cm-1": 35, "speed_km_per_s": 3.5, "lifetime_ps": 43, "percent_of_heat": 1.7}, {"branch": 1, "at": "q = (0, 0, 1/5)", "equivalent_wavevectors": 2, "frequency_cm-1": 31, "speed_km_per_s": 3.3, "lifetime_ps": 31, "percent_of_heat": 1.7}], "heat_capacity_weighted_anharmonic_linewidth_percent_of_frequency": 3.1, "cubic_forces_at_classical_thermal_displacements_percent_of_harmonic": 14, "four_phonon_percent_of_heat_carrying_phonons_scattering": 8, "tunnelling_percent_of_conductivity": 14}, "ground_state": {"method": "r²SCAN+U", "program": "dft", "energy_above_hull_meV_per_atom": 6, "magnetic_order": "antiferromagnetic"}, "notes_on_the_results": {"notes": ["The conductivity would be 8% higher without four-phonon scattering, and 1% lower in the relaxation-time approximation.", "Our own correction for the longest sound waves, which phono3py's mesh samples poorly, gives 15% of the conductivity.", "The grains' walls are taken to scatter every phonon. The conductivity in grains includes 0.63 W/(m K) of tunnelling, which was calculated again with the walls' scattering added to the modes' widths. The values by axis within one grain include tunnelling.", "Tunnelling isn't calculated again for the mean values without four-phonon scattering and with one isotope of each element, but is held at 0.63 W/(m K).", "By the fitted force constants, the lowest optical mode at Γ is 73 cm⁻¹, moving the atoms mostly along b, with 80% of its kinetic energy on La (41% on La2 and 39% on La1) and 20% on O; and the lowest mode of the waves that double the cell, at q = (0, 0, 1/2), is 57 cm⁻¹, moving the atoms mostly along b, with 74% of its kinetic energy on La (38% on La1 and 36% on La2) and 17% on O. A mode can be low because its atoms are heavy, so these shares needn't show which atom is held most loosely.", "A separate calculation of its harmonic spectrum, by frozen waves, found no imaginary mode at its own wavevectors."]}, "run_times": {"this_property": ["Drawing of randomly displaced supercells: 6 s on 4 vCPUs (AMD EPYC).", "r²SCAN+U single point, 74 runs (spin-polarised): from 32 s (120 atoms, 4 k-points) to 4.5 min (200 atoms, 4 k-points) on 16 vCPUs, summing to 2.2 h.", "PBEsol+U single point, 2 runs (40 atoms, spin-polarised): 19 s (16 k-points) and 47 s (90 k-points) on 16 vCPUs (Intel Xeon).", "PBEsol+U relaxation (40 atoms, 16 k-points, spin-polarised, 5 steps): 36 s on 16 vCPUs (Intel Xeon).", "PBEsol+U single point with band energies, 3 runs (40 atoms, 90 k-points, spin-polarised): from 73 s (bands at 17 k-points) to 2.3 min (bands at 94 k-points) on 16 vCPUs (Intel Xeon), summing to 5.4 min.", "PBEsol+U DFPT permittivity and Born charges with their ground state (40 atoms, 36 k-points, further k-points of its own for the field's response, spin-polarised): 4.7 min on 16 vCPUs (Intel Xeon).", "phono3py and FourPhonon, phonon Boltzmann transport with three-phonon scattering and randomly sampled four-phonon processes, after a fit of force constants to given forces (20 atoms, 405 three-phonon q-points): 14 min on 16 vCPUs (Intel Xeon).", "Together these used 42 vCPU-hours."]}}